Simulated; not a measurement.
{"formula": "SrVO3", "space_group": "Pm-3m", "property": "vacancy", "of": {"defect": "V vacancy", "charge": 0}, "method": {"name": "r²SCAN+U (U = 1 eV on V) supercell, relaxed in a fixed cell", "program": "dft"}, "notes": ["The remaining notes are on the crystal's structure and ground state.", "A real form can lie above another if it is made at high pressure or temperature. DFT can also misrank two forms, as r²SCAN puts rutile above anatase, and hcp Co above bcc.", "r²SCAN+U can choose the wrong magnetic order, or give one to a crystal that really has none.", "A U can give moments to a compound with one d electron that really has none, as it does the metal SrVO₃, and VO₂, whose ions really pair."], "caution": "The crystal's structure or ground state is in some doubt; see the notes after the results.", "structure": {"cell": {"a": 3.844}, "sites": [["Sr", "1a", 0, 0, 0], ["V", "1b", 0.5, 0.5, 0.5], ["O", "3c", 0, 0.5, 0.5]], "relaxed_in": "r²SCAN+U (U = 1 eV on V)", "starting_structure": "a measured one from the Crystallography Open Database"}, "values": {"formation_energy_with_its_atom_put_in_its_element_eV": null, "element_as": null, "change_of_net_moment_muB": null}, "ground_state": {"method": "r²SCAN+U", "program": "dft", "energy_above_hull_meV_per_atom": 12, "magnetic_order": "ferromagnetic"}, "notes_on_the_results": {"notes": ["Its energy isn't settled. The crystal itself has a lower form, into which the defect lets it relax. With the atom put back, the supercell of 60 atoms relaxes to 9 meV per atom under the crystal, or 0.55 eV in all. There O has moved furthest, by 0.07 Å, and to within 0.1 Å the space group is C2/m. In a metal, so small a gain may come from the sampling of k-points. It changes the moments of atoms over 5.4 Å away by up to 0.7 μB, so the supercell has left the crystal's magnetic state. In a supercell of 60 atoms that repeats every 9.4 Å, the calculation gave 5.03 eV for the vacancy, against V's fitted energy. The vacancy is set against the supercell relaxed without it, which lies 0.55 eV under the undistorted crystal. The cell's net moment changed by −5.00 μB. A lone vacancy's energy in this crystal may be very different, so nothing here counts as a value. A learned potential (PET-OMat) finds the crystal itself ready to distort, as DFT does, so DFT started from the undistorted crystal. Other minima weren't looked for, and one may be lower.", "The remaining notes are on the crystal's structure and ground state.", "The crystal lies 12 meV per atom above another structure of this formula, one built by analogy with a form of CaVO₃, in space group Cmmm.", "The V ions lie on a symmetry axis and, by a rough count from the net moment, may have their d level partly filled, and no run started from a Jahn–Teller distortion that alternates from ion to ion. So r²SCAN+U could have missed a gap that needs such a distortion, or an order of the orbitals or charges.", "The crystal comes out as a metal with its U, which suits insulators: a U favours moments, and an order of charges or orbitals that would open a gap can be missed."]}, "run_times": {"this_property": ["The learned potential PET-OMat, relaxations of a supercell with a vacancy (59 atoms, 1 defect position): 29 s on 16 vCPUs (AMD EPYC).", "r²SCAN+U relaxation in a fixed cell, 2 runs (3×3×3 k-mesh, spin-polarised): 7.4 min (60 atoms, 9 steps) and 9.1 min (59 atoms, 13 steps) on 16 vCPUs (AMD EPYC).", "r²SCAN+U single point, 2 runs (5 atoms, spin-polarised): 19 s (324 k-points) and 89 s (2,592 k-points) on 4 vCPUs (AMD EPYC).", "r²SCAN+U single point, 2 runs (6×6×6 k-mesh, spin-polarised): 3.3 min (59 atoms) and 7.2 min (60 atoms) on 32 vCPUs.", "Together these used 10 vCPU-hours.", "Its runs, timed or not, include those on the perfect crystal, but not any shared ones behind its element's energy."]}}